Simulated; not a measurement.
{"formula": "LaMgPd4Al2", "space_group": "R-3m", "property": "Bader charges", "method": {"name": "r²SCAN, with Bader's analysis of the density", "program": "our DFT code", "known_error": "In our tests on over 100 crystals, our DFT code's and VASP's mean charges of an element differed by 0.01 e in the median, and by about 0.3 e at most, in perchlorates, where our DFT code's match a calculation with all the electrons."}, "notes": ["Sites are numbered by element in the order of the structure's list, and are given only where an element's atoms differ by 0.05 e or more.", "A Bader charge is not an oxidation state: in a salt it's usually smaller, and in an alloy it also counts how the atoms share the space.", "Our own script averages the atoms' charges, and gives any maximum of the density on a bond between two like atoms of a non-metal or metalloid to those atoms.", "Electrons between the atoms, as in an electride, count as an atom's unless the density has a maximum there."], "structure": {"cell": {"a": 4.316, "c": 26.634}, "sites": [["La", "3a", 0, 0, 0], ["Mg", "3b", 0, 0, 0.5], ["Pd", "6c", 0, 0, 0.1317], ["Pd", "6c", 0, 0, 0.404], ["Al", "6c", 0, 0, 0.2343]], "relaxed_in": "r²SCAN", "starting_structure": "a calculated one from the Alexandria database"}, "values": {"mean_charges_e": {"La": 1.56, "Mg": 1.61, "Pd": -1.56, "Al": 1.54}, "charges_of_unlike_sites_e": {"Pd1": -1.44, "Pd2": -1.68}, "mean_basin_volumes_Å3": {"La": 22.6, "Mg": 5.0, "Pd": 24.4, "Al": 9.1}}, "ground_state": {"method": "r²SCAN", "program": "our DFT code", "energy_above_hull_meV_per_atom": 31, "magnetic_order": "none"}, "run_times": {"this_property": ["Our DFT code, r²SCAN single point with Bader charges (8 atoms, 722 k-points): 25 s on 4 vCPUs (AMD EPYC)."]}}